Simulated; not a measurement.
{"formula": "ZrSnSe2S2", "space_group": "Pmn2_1", "property": "electric field gradients and quadrupole couplings", "method": {"name": "r²SCAN+rVV10", "program": "dft", "known_error": "In our tests on 74 crystals, 83 quadrupole couplings of various elements lay typically 10% from the measured ones, and within 25% four times in five, though small ones can be far off."}, "notes": ["The gradients are for atoms at rest. Vzz is the tensor's principal value of largest size. A coupling is the size of eQVzz/h, for the isotope's tabulated quadrupole moment Q (Stone, IAEA, INDC(NDS)-0833, 2021). A site's number counts its element's sites in the structure's order.", "Spin–orbit coupling is left out, which can move the gradients at and beside Sn. In our tests it moved some heavy elements' by next to nothing, and Bi's in Bi₂Se₃ by over half."], "caution": "The crystal's structure or ground state is in some doubt; see the notes after the results.", "structure": {"cell": {"a": 3.729, "b": 6.583, "c": 12.206}, "sites": [["Zr", "2a", 0, 0.0879, 0], ["Sn", "2a", 0, 0.4145, 0.4971], ["Se", "2a", 0, 0.4296, 0.1291], ["Se", "2a", 0, 0.7476, 0.8673], ["S", "2a", 0, 0.0742, 0.6146], ["S", "2a", 0, 0.7547, 0.3829]], "relaxed_in": "r²SCAN+rVV10", "starting_structure": "a calculated one from the Open Quantum Materials Database"}, "values": {"sites": {"Zr": {"Vzz_1e21_V_per_m2": 6.59, "asymmetry": 0.07, "isotope": "91Zr", "quadrupole_coupling_size_MHz": 28.1, "highest_NQR_line_MHz": 8.41}, "Sn": {"Vzz_1e21_V_per_m2": 8.65, "asymmetry": 0.1}, "Se1": {"Vzz_1e21_V_per_m2": -20.6, "asymmetry": 0.33}, "Se2": {"Vzz_1e21_V_per_m2": -20.1, "asymmetry": 0.37}, "S1": {"Vzz_1e21_V_per_m2": 7.01, "asymmetry": 0.21, "Vzz_axis": "towards a neighbouring Sn", "isotope": "33S", "quadrupole_coupling_size_MHz": 11.8, "highest_NQR_line_MHz": 5.93}, "S2": {"Vzz_1e21_V_per_m2": 7.18, "asymmetry": 0.21, "Vzz_axis": "towards a neighbouring Sn", "isotope": "33S", "quadrupole_coupling_size_MHz": 12.1, "highest_NQR_line_MHz": 6.07}}}, "ground_state": {"method": "r²SCAN+rVV10", "program": "dft", "energy_above_hull_meV_per_atom": 91, "magnetic_order": "none"}, "notes_on_the_results": {"notes": ["By Löwdin's projections, S1's p orbital along the axis of Vzz holds 1.45 electrons, and the two across it 1.61 each on average; S2's p orbital along the axis of Vzz holds 1.45 electrons, and the two across it 1.61 each on average. These counts move charge from anions to cations, so they compare only between sites with like neighbours, and to about 0.03 electron. In our tests an imbalance of under 0.2 electron followed the gradient poorly.", "The remaining notes are on the crystal's structure and ground state.", "The crystal's relaxation moved far from the starting structure.", "In r²SCAN+rVV10, a gap as narrow as this crystal's is often half the real one, or less."]}, "run_times": {"this_property": ["r²SCAN+rVV10 single point with electric field gradients (12 atoms, 150 k-points): 34 s on 4 vCPUs (AMD EPYC).", "r²SCAN+rVV10 single point (12 atoms, 150 k-points): 47 s on 4 vCPUs (AMD EPYC).", "Together these used 5.4 vCPU-minutes."]}}